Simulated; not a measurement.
{"formula": "Ba2Cu2CrF12", "space_group": "P-1", "property": "effective masses", "method": {"name": "r²SCAN+U without spin–orbit coupling or phonons, as the bare bands' conductivity masses, averaged over each edge's carriers at 300 K", "program": "The DFT code and BoltzTraP2 26.3.1", "known_error": "Our tests don't cover masses that fail their checks, or that are from a gap under 0.1 eV."}, "notes": ["Values are capped at 50 mₑ. A heavier mass is only rough, and the interpolation's noise can make it far too light.", "These masses can depend strongly on the U, and with the same U two codes differed by a quarter in one of our tests. Real carriers in such a crystal may hop as small polarons, which are left out.", "The remaining notes are on the crystal's structure and ground state.", "r²SCAN+U can choose the wrong magnetic order, or give one to a crystal that really has none."], "caution": "Some of these results are doubtful; see the notes after them.", "structure": {"cell": {"a": 5.265, "b": 6.891, "c": 7.348, "alpha": 64.54, "beta": 70.34, "gamma": 73.69}, "sites": [["Ba", "2i", 0.2065, 0.2952, 0.2677], ["Cu", "2i", 0.4455, 0.7242, 0.3312], ["Cr", "1a", 0, 0, 0], ["F", "2i", 0.04, 0.7177, 0.0052], ["F", "2i", 0.0936, 0.8909, 0.2602], ["F", "2i", 0.2524, 0.4677, 0.5422], ["F", "2i", 0.3284, 0.8466, 0.5342], ["F", "2i", 0.3723, 0.0158, 0.8531], ["F", "2i", 0.4717, 0.4032, 0.8623]], "relaxed_in": "r²SCAN+U (U = 1 eV on Cr)", "starting_structure": "a guess, made by putting other elements into another crystal's structure, and relaxing or resizing it with learned potentials"}, "values": {"electron_mass_mₑ": null, "hole_mass_mₑ": null}, "ground_state": {"method": "r²SCAN+U", "program": "dft", "energy_above_hull_meV_per_atom": 0, "magnetic_order": "antiferromagnetic"}, "notes_on_the_results": {"notes": ["Carrier masses, by BoltzTraP2 on the DFT code's bands in r²SCAN+U without spin–orbit coupling, whose gap is 0.06 eV. They are averaged over the carriers in all of a band edge's valleys at 300 K, with one relaxation time. The figures in these notes are only a guide, and aren't given as values.", "Electrons: 5.05 mₑ at 3° from [11−1], 9.24 at 18° from [1−11] and 89000 at 5° from [1−1−1], with a harmonic mean of 9.80. Their density-of-states mass, with all bands and valleys, is 6.90 mₑ. At the edge's own wavevector, the next band of its spin lies 0.98 eV higher. Among the states within 0.1 eV of the edge, that vertical distance falls to about 0.81 eV.", "Holes: 1.77 mₑ at 4° from [11−1], 4.58 at 25° from [1−11] and over 100000 at 5° from [1−1−1], with a harmonic mean of 3.84. Their density-of-states mass, with all bands and valleys, is 4.28 mₑ. At the edge's own wavevector, the next band of its spin lies 0.50 eV lower. Among the states within 0.1 eV of the edge, that vertical distance falls to about 0.42 eV.", "The magnetic cell is twice as large as the crystal's primitive cell. That folds the bands, so the next band can be the same one, brought from another wavevector.", "With a gap under 0.1 eV the masses are unsure, since a slight error in the levels could close it, or change a light mass greatly.", "The remaining notes are on the crystal's structure and ground state.", "The crystal has moments on Cu, which has no U, and in our tests on such compounds so narrow a gap in r²SCAN+U was typically a seventh of HSE06's."]}, "run_times": {"this_property": ["r²SCAN+U single point with band energies, 6 runs (34 atoms, 240 k-points, spin-polarised): from 3.0 min (bands at 105 k-points) to 3.9 min (bands at 320 k-points) on 16 vCPUs (AMD EPYC), summing to 20 min.", "BoltzTraP2, band interpolation and Boltzmann transport (34 atoms, 4 bands, 427 irreducible k-points): 3 s on 4 vCPUs (AMD EPYC).", "Together these used 5.4 vCPU-hours."]}}